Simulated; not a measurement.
{"formula": "Mn5Ti(PO4)6", "space_group": "P1", "property": "Bader charges", "method": {"name": "r²SCAN+U (U = 1.7 eV on Mn and 1.4 eV on Ti), with Bader's analysis of the density", "program": "our DFT code", "known_error": "In our tests on over 100 crystals, our DFT code's and VASP's mean charges of an element differed by 0.01 e in the median, and by about 0.3 e at most, in perchlorates, where our DFT code's match a calculation with all the electrons."}, "notes": ["Sites are numbered by element in the order of the structure's list, and are given only where an element's atoms differ by 0.05 e or more.", "A Bader charge is not an oxidation state: in a salt it's usually smaller, and in an alloy it also counts how the atoms share the space.", "Our own script averages the atoms' charges, and gives any maximum of the density on a bond between two like atoms of a non-metal or metalloid to those atoms.", "The remaining notes are on the crystal's structure and ground state.", "In our tests on oxides of divalent Mn or Ni, the gap in r²SCAN with a U was mostly too narrow, by up to 1.8 eV.", "r²SCAN+U can choose the wrong magnetic order, or give one to a crystal that really has none."], "caution": "The crystal's structure or ground state is in some doubt; see the notes after the results.", "structure": {"cell": {"a": 8.374, "b": 8.447, "c": 8.545, "alpha": 119.58, "beta": 118.69, "gamma": 90.01}, "sites": [["Mn", "1a", 0, 0, 0], ["Mn", "1a", 0.0651, 0.3502, 0.7042], ["Mn", "1a", 0.4963, 0.4972, 0.9917], ["Mn", "1a", 0.5658, 0.8535, 0.71], ["Mn", "1a", 0.6354, 0.2072, 0.4119], ["Ti", "1a", 0.1315, 0.7124, 0.4178], ["P", "1a", 0.3165, 0.8085, 0.9113], ["P", "1a", 0.3196, 0.3932, 0.2058], ["P", "1a", 0.3239, 0.1117, 0.5079], ["P", "1a", 0.7982, 0.8878, 0.484], ["P", "1a", 0.8127, 0.3113, 0.2011], ["P", "1a", 0.8241, 0.61, 0.9241], ["O", "1a", 0.1311, 0.8428, 0.8913], ["O", "1a", 0.1372, 0.2325, 0.0781], ["O", "1a", 0.1423, 0.0651, 0.3066], ["O", "1a", 0.3049, 0.6119, 0.8886], ["O", "1a", 0.3116, 0.41, 0.0284], ["O", "1a", 0.3153, 0.2789, 0.697], ["O", "1a", 0.3174, 0.7733, 0.7148], ["O", "1a", 0.3223, 0.5895, 0.3699], ["O", "1a", 0.3306, 0.9446, 0.5398], ["O", "1a", 0.497, 0.9642, 0.1096], ["O", "1a", 0.5015, 0.3632, 0.3381], ["O", "1a", 0.5081, 0.1626, 0.526], ["O", "1a", 0.626, 0.7278, 0.2631], ["O", "1a", 0.6308, 0.3492, 0.0782], ["O", "1a", 0.6345, 0.5439, 0.8929], ["O", "1a", 0.7736, 0.9053, 0.6559], ["O", "1a", 0.8038, 0.1175, 0.0287], ["O", "1a", 0.8069, 0.7762, 0.8929], ["O", "1a", 0.823, 0.0823, 0.5079], ["O", "1a", 0.8288, 0.3031, 0.3843], ["O", "1a", 0.8575, 0.4517, 0.7637], ["O", "1a", 0.9865, 0.8461, 0.5162], ["O", "1a", 0.9922, 0.4701, 0.3128], ["O", "1a", 0.9941, 0.6831, 0.1522]], "relaxed_in": "r²SCAN+U (U = 1.7 eV on Mn and 1.4 eV on Ti)", "starting_structure": "a calculated one from the Materials Project"}, "values": {"mean_charges_e": {"Mn": 1.88, "Ti": 2.49, "P": 3.9, "O": -1.47}, "charges_of_unlike_sites_e": {"Mn1": 1.99, "Mn2": 1.64, "Mn3": 2.13, "Mn4": 1.64, "Mn5": 1.98, "O1": -1.47, "O2": -1.47, "O3": -1.52, "O4": -1.42, "O5": -1.42, "O6": -1.42, "O7": -1.5, "O8": -1.5, "O9": -1.5, "O10": -1.54, "O11": -1.48, "O12": -1.48, "O13": -1.43, "O14": -1.43, "O15": -1.42, "O16": -1.54, "O17": -1.48, "O18": -1.47, "O19": -1.47, "O20": -1.48, "O21": -1.54, "O22": -1.44, "O23": -1.45, "O24": -1.44}, "mean_basin_volumes_Å3": {"Mn": 9.1, "Ti": 6.7, "P": 2.8, "O": 15.2}}, "ground_state": {"method": "r²SCAN+U", "program": "our DFT code", "energy_above_hull_meV_per_atom": 37, "magnetic_order": "ferrimagnetic", "kind_of_order_is_decided_in_this_method": false}, "notes_on_the_results": {"notes": ["The remaining notes are on the crystal's structure and ground state.", "The magnetic order is undecided, since the lowest states are too close to rank with confidence."]}, "run_times": {"this_property": ["Our DFT code, r²SCAN+U single point with Bader charges (36 atoms, 144 k-points, spin-polarised): 5.1 min on 16 vCPUs (AMD EPYC)."]}}